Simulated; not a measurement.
{"formula": "Zr6C3O2", "space_group": "C2/m", "property": "relaxed structure and formation energy", "method": {"name": "r²SCAN", "program": "dft", "known_error": "On alloys and other crystals with few anions or none in our tests, it missed measured formation enthalpies by 0.05 eV per atom and volumes by 1.5% on average. Its competing phases and elements may have used any of our builds. Put on one zero, their energies agreed within 0.13 meV per atom in nine of ten, but about one magnetic run in fifty ended in another state."}, "notes": ["A learned potential took the relaxation's first steps, and DFT finished it. No distortion of lower symmetry was looked for, except any that an order of spins or orbitals brings, so the crystal may be unstable against one.", "The hull is built from a list of measured and predicted phases of these elements, in the same method. Most of those were relaxed by a learned potential and then loosely by DFT, which in a few left the potential's cell as it was.", "In our tests the cohesive energies of 22 transition metals missed by 0.4 eV per atom on average, and a compound carries its elements' errors in proportion.", "The states at the Fermi level are averaged over about 0.1 eV.", "A label such as Zr1 counts that element's sites, in the structure's order.", "The formation energy is relative to ω-Zr (lower in r²SCAN than its usual form), graphite and O₂ molecules.", "Our list of phases has no other structure of this formula, so none was compared."], "structure": {"cell": {"a": 5.715, "b": 9.884, "c": 5.693, "beta": 109.53}, "sites": [["Zr", "4i", 0.2482, 0, 0.7676], ["Zr", "8j", 0.2426, 0.1708, 0.2394], ["C", "2a", 0, 0, 0], ["C", "4g", 0, 0.3332, 0], ["O", "4h", 0, 0.1653, 0.5]], "relaxed_in": "r²SCAN", "before_relaxation": {"source": "a calculated one from the Alexandria database", "space_group": "C2/m", "cell": {"a": 5.754, "b": 9.92, "c": 5.727, "beta": 109.54}, "sites": [["Zr", "4i", 0.248, 0, 0.7685], ["Zr", "8j", 0.243, 0.1709, 0.2393], ["C", "2a", 0, 0, 0], ["C", "4g", 0, 0.3334, 0], ["O", "4h", 0, 0.1658, 0.5]]}}, "values": {"formation_energy_eV_per_atom": -1.685, "energy_above_hull_meV_per_atom": 0, "cohesive_energy_eV_per_atom": 7.38, "band_gap_eV": 0.0, "states_at_fermi_level_per_eV_per_atom": 0.27, "unenhanced_sommerfeld_coefficient_mJ_per_K2_per_mol_of_atoms": 0.63, "density_g_per_cm3": 6.74, "volume_Å3_per_atom": 13.78, "magnetic_order": "none", "dimensions_of_bonding": 3, "is_polar": false, "nearest_neighbours_Å": {"Zr–C": 2.24, "Zr–O": 2.35}, "neighbours": {"Zr1": "3 C (1 at 2.24 and 2 at 2.29 Å), 2 O at 2.36 Å and 12 Zr at 3.18 to 3.44 Å", "Zr2": "3 C (1 at 2.26 and 2 at 2.32 Å), 2 O at 2.35 Å and 12 Zr at 3.17 to 3.44 Å", "C1": "6 Zr (2 at 2.24 and 4 at 2.32 Å)", "C2": "6 Zr (2 at 2.26, 2 at 2.29 and 2 at 2.32 Å)", "O": "6 Zr (4 at 2.35 and 2 at 2.36 Å)"}, "lowest_mixture_of_other_formulas": [{"formula": "Zr3C2O", "space_group": "C2/m", "share_of_atoms": 0.818, "formation_energy_eV_per_atom": -1.69, "structure_is_by_analogy": true}, {"formula": "Zr3O", "space_group": "R-3c", "share_of_atoms": 0.182, "formation_energy_eV_per_atom": -1.52, "structure_is_from": "the Materials Project"}], "energy_above_that_mixture_meV_per_atom": -25}, "notes_on_the_results": {"notes": ["Through its 3 C and 2 O, each Zr shares edges with 8 Zr, and corners with 9 Zr (Zr–C/O–Zr 93 to 180°).", "The relaxed crystal is itself among the listed phases, one from Alexandria.", "No lower state came from starting with parallel spins.", "Its electrons could fill whole bands, but these overlap the next by at least 0.70 eV."]}, "run_times": {"relaxation_and_ground_state": ["The learned potential PET-MAD, first guess at the structure, which DFT may not use (11 atoms): 11 s on 4 vCPUs (AMD EPYC).", "r²SCAN single point, 2 runs (11 atoms): 8 s (6×6×6 k-mesh, light settings) and 18 s (4×4×4 k-mesh, spin-polarised) on 4 vCPUs (AMD EPYC).", "r²SCAN single point, 3 runs (11 atoms): from 9 s to 10 s (both of those: 6×6×6 k-mesh, spin-polarised, light settings) on 16 vCPUs, summing to 29 s.", "r²SCAN relaxation (11 atoms, 294 k-points, 5 steps): 13 s on 16 vCPUs (AMD EPYC).", "r²SCAN single point with band energies, 3 runs (11 atoms, 288 k-points): from 9 s (bands at 68 k-points) to 29 s (bands at 1,553 k-points) on 16 vCPUs (AMD EPYC), summing to 54 s.", "Together these used 28 vCPU-minutes."]}}